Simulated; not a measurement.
{"formula": "MgTe", "space_group": "F-43m", "property": "point defect", "of": {"defect": "Li on Mg's site"}, "method": {"name": "HSE06 supercell at one k-point, with the atoms held where r²SCAN+rVV10 left them after a search in PBEsol, and corrected for its size", "program": "VASP 6.6.1, with our DFT code for the band gap and the permittivities, and pydefect 0.10.1 for the correction", "known_error": "Only two deep acceptors' levels were checked, which were 0.06 and 0.13 eV deeper than measured; it binds localised holes less deeply than our study in r²SCAN, by up to 2 eV in the widest gaps."}, "notes": ["Charges from +1 to −1 were calculated, in a supercell of 54 atoms whose images lie 13.7 Å apart. There, at one mean-value k-point, away from Γ, VASP relaxed eight defect structures with PBEsol, and then, with r²SCAN+rVV10, the best at each charge that the defect held. A relaxation stops, often at its first step in the second functional, once it is predicted to gain under 4 meV more in the first or 8 meV in the second, and that gain is counted. One that runs out of steps may have up to 50 meV left. The size correction (after Kumagai and Oba) uses a static permittivity of 7.2.", "This Li has no valence electron left to give once the defect's charge is −1, so at +1 the further holes are on the host's atoms, some of which may have formed a new bond. Only the nearest neighbours are listed, so longer bonds may be left out.", "The remaining notes are on the crystal's structure and ground state.", "The gap in r²SCAN+rVV10 is typically 20 to 30% too narrow, by our tests.", "With spin–orbit coupling a gap in r²SCAN+rVV10 is usually too narrow, so it needn't be nearer the real one than the gap without."], "caution": "Some of these results are doubtful; see the notes after them.", "values": {"host_band_gap_eV": 3.33, "stable_charges": null, "transition_levels": [{"charges": "+1/0", "above_valence_band_eV": null, "below_conduction_band_eV": null}, {"charges": "0/-1", "above_valence_band_eV": null, "below_conduction_band_eV": null}]}, "structure": {"cell": {"a": 6.441}, "sites": [["Mg", "4a", 0, 0, 0], ["Te", "4c", 0.25, 0.25, 0.25]], "relaxed_in": "r²SCAN+rVV10", "starting_structure": "a calculated one from the Open Quantum Materials Database"}, "ground_state": {"method": "r²SCAN+rVV10", "program": "our DFT code", "energy_above_hull_meV_per_atom": 0, "magnetic_order": "none"}, "notes_on_the_results": {"notes": ["VASP then ran HSE06 on three of the defect's structures and on the perfect cell, with the atoms held. Those are the states that were stable in r²SCAN or might become so, and the hybrid hasn't tested any other charge. The valence-band top is the perfect cell's highest level, moved by r²SCAN's step from its k-point to the true top, and the gap of 3.3 eV is HSE06's by our DFT code. These values leave out spin–orbit coupling, which narrows the ground state's gap by 0.26 eV.", "As the Fermi level rises through the gap, the defect's charge seems to go from +1 to 0, then −1. (+1/0) isn't settled: at a charge of 0, the study in r²SCAN, with self-interaction taken out, traps its hole, and the hybrid binds it less than that study does, and by under 0.6 eV if at all, on a structure from that study. The charge of +1 may not be stable at all, since the state at a charge of 0 may lie lower. (0/−1) isn't settled: at a charge of 0, the study in r²SCAN, with self-interaction taken out, traps its hole, and the hybrid binds it less than that study does, and by under 0.6 eV if at all, on a structure from that study. Whatever that state's energy, the charges +1 and −1 cross 0.45 eV above the valence-band top and 2.88 eV below the conduction-band bottom, so the acceptor level is at least that deep.", "Counting from the valence-band top, the study from r²SCAN+rVV10's energies, in the same gap, has (0/−1) at 0.90 eV. That study's energy at a charge of 0 isn't plain r²SCAN's, whose self-interaction tends to spread a carrier. The trapped hole's energy is taken from its orbital, as calculated in the same structure without that carrier.", "At a charge of −1, it has 4 Te at 2.73 Å, where Mg had 4 Te at 2.79 Å. At a charge of +1, it has 4 Te at 2.63 to 3.10 Å, where Mg had 4 Te at 2.79 Å, and lies 0.8 Å off the site, and one Te atom has moved 1.2 Å towards the defect's site.", "With self-interaction taken out, the study in r²SCAN traps a hole 0.90 eV from the valence-band top, at a charge of 0. Methods can differ by half an eV or more on such a carrier, even on one structure.", "These further numbers aren't settled. A state at a charge of 0 isn't counted, since a carrier is bound less than in r²SCAN with its self-interaction taken out. If it is counted, then by HSE06's own states, at +1, 0 and −1, (+1/0) lies 0.43 eV above the valence-band top, and (0/−1) lies 0.47 eV above the valence-band top.", "No starting structure put a second hole into the first one's distortion, so a state with two may lie lower than any here, which would deepen its level or add one.", "HSE06 often makes so wide a gap too narrow, by a few tenths of an eV or, in the widest, by over 2 eV, so levels may lie further from one edge or both than is given, and one just inside the true gap may be missed."]}, "run_times": {"this_property": ["Our DFT code, r²SCAN single point, 2 runs (2 atoms): 3 s (5×5×5 k-mesh) and 4 s (8×8×8 k-mesh) on 4 vCPUs (Intel Xeon).", "Our DFT code, r²SCAN single point with band energies, 3 runs (2 atoms): from 3 s (5×5×5 k-mesh, bands at 11 k-points) to 6 s (7×7×7 k-mesh, bands at 4 k-points) on 4 vCPUs, summing to 13 s.", "Our DFT code, HSE06 single point (2 atoms, 4×4×4 k-mesh): 6 s on 16 vCPUs (AMD EPYC).", "Our DFT code, r²SCAN DFPT Γ-point phonons, permittivity and Born charges with their ground state (2 atoms, 5×5×5 k-mesh, further k-points of its own for the field's response): 11 s on 4 vCPUs (AMD EPYC).", "pydefect, finite-size charge corrections, 17 runs: 2 to 3 s each on 4 vCPUs, summing to 38 s.", "Its runs, timed or not, include those on the perfect crystal, and the semilocal search for the defect's structures."]}}